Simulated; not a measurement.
{"formula": "La2NiPd3As4", "space_group": "P-4m2", "property": "electric field gradients and quadrupole couplings", "method": {"name": "r²SCAN", "program": "our DFT code", "known_error": "In our tests on 74 crystals, 83 quadrupole couplings of various elements lay typically 10% from the measured ones, and within 25% four times in five, though small ones can be far off."}, "notes": ["The gradients are for atoms at rest. Vzz is the tensor's principal value of largest size. A coupling is the size of eQVzz/h, for the isotope's tabulated quadrupole moment Q (Stone, IAEA, INDC(NDS)-0833, 2021). A site's number counts its element's sites in the structure's order.", "The gradient at Ni is less sure than the known error says. In our repeats of gradients over 0.3 × 10²¹ V/m² that passed our other checks, our DFT code's and VASP's sizes differed by over a quarter at 17 of 48 sites of Ni and 12 of 44 of Ir, against 4% of all others."], "caution": "Some of these results are doubtful; see the notes after them.", "values": {"sites": {"La": {"Vzz_1e21_V_per_m2": 0.39, "asymmetry": 0.19, "isotope": "139La", "quadrupole_coupling_size_MHz": 1.96, "highest_NQR_line_MHz": 0.417}, "Ni": {"Vzz_1e21_V_per_m2": 0.52, "asymmetry": 0.0, "isotope": "61Ni", "quadrupole_coupling_size_MHz": 2.02, "highest_NQR_line_MHz": 1.01}, "Pd1": {"Vzz_1e21_V_per_m2": null}, "Pd2": {"Vzz_1e21_V_per_m2": null}, "As1": {"Vzz_1e21_V_per_m2": -11.2, "asymmetry": 0.0, "Vzz_axis": "along c", "isotope": "75As", "quadrupole_coupling_size_MHz": 83.9, "highest_NQR_line_MHz": 42.0}, "As2": {"Vzz_1e21_V_per_m2": -11.4, "asymmetry": 0.0, "Vzz_axis": "along c", "isotope": "75As", "quadrupole_coupling_size_MHz": 85.4, "highest_NQR_line_MHz": 42.7}, "As3": {"Vzz_1e21_V_per_m2": 1.86, "asymmetry": 0.48, "Vzz_axis": "along c (towards a neighbouring Pd)", "isotope": "75As", "quadrupole_coupling_size_MHz": 14.0, "highest_NQR_line_MHz": 7.25}}}, "structure": {"cell": {"a": 4.418, "c": 9.817}, "sites": [["La", "2g", 0, 0.5, 0.2456], ["Ni", "1a", 0, 0, 0], ["Pd", "1b", 0.5, 0.5, 0], ["Pd", "2g", 0, 0.5, 0.622], ["As", "1c", 0.5, 0.5, 0.5], ["As", "1d", 0, 0, 0.5], ["As", "2g", 0, 0.5, 0.8766]], "relaxed_in": "r²SCAN", "starting_structure": "a calculated one from the Alexandria database"}, "ground_state": {"method": "r²SCAN", "program": "our DFT code", "energy_above_hull_meV_per_atom": 56, "magnetic_order": "none"}, "notes_on_the_results": {"notes": ["In 10²¹ V/m², Vzz comes out as +1.13 (asymmetry 0.00) at Pd1 and −1.83 (asymmetry 0.13) at Pd2. That isn't given as a value, since it's what is left of large parts that cancel, on which our codes have disagreed.", "By Löwdin's projections, As1's p orbital along the axis of Vzz holds 1.30 electrons, and the two across it 1.12 each on average; As2's p orbital along the axis of Vzz holds 1.30 electrons, and the two across it 1.12 each on average; As3's p orbital along the axis of Vzz holds 1.25 electrons, and the two across it 1.28 each on average. These counts move charge from anions to cations, so they compare only between sites with like neighbours, and to about 0.03 electron. In our tests an imbalance of under 0.2 electron followed the gradient poorly.", "At La and Ni, a coarser mesh of k-points may change the gradient by up to a quarter, or by 0.04 × 10²¹ V/m² where it is small."]}, "run_times": {"this_property": ["Our DFT code, r²SCAN single point with electric field gradients (10 atoms, 2,028 k-points): 41 s on 16 vCPUs (AMD EPYC).", "Our DFT code, r²SCAN single point with electric field gradients (10 atoms, 968 k-points): 85 s on 4 vCPUs (AMD EPYC).", "Our DFT code, r²SCAN single point (10 atoms, 486 k-points): 74 s on 4 vCPUs (AMD EPYC).", "Together these used 22 vCPU-minutes."]}}